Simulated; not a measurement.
{"formula": "Li2MoO3(TeO3)", "space_group": "P2_1/c", "property": "relaxed structure and ground state", "method": {"name": "optB88-vdW", "program": "VASP 6.6.1", "in_general": "The crystal is relaxed with density functional theory in VASP, a plane-wave PAW code, using optB88-vdW, a nonlocal van der Waals functional, with spin. DFT starts from a learned potential's guess (PET-MAD or PET-OMat) where that lies near the starting structure, and from the starting structure too where the guess goes far. A few collinear magnetic orders are tried wherever a moment survives, and the relaxation keeps the starting symmetry unless such an order lowers it. All this is at 0 K, for perfectly ordered crystals, without zero-point energy, spin–orbit coupling or a Hubbard U. VASP gives the energies, forces and stresses, and our own optimiser moves the atoms and the cell, with the stress corrected for the finite cutoff."}, "values": {"volume_Å3_per_atom": 12.27, "density_g_per_cm3": 4.51, "formation_energy_eV_per_atom": -2.01, "band_gap_eV": 2.93, "least_direct_gap_eV": 3.02, "magnetic_order": "none"}, "structure": {"cell": {"a": 5.383, "b": 13.129, "c": 8.458, "beta": 124.84}, "sites": [["Li", "4e", 0.0344, 0.0681, 0.2334], ["Li", "4e", 0.2626, 0.1474, 0.0193], ["Mo", "4e", 0.4728, 0.0897, 0.7538], ["Te", "4e", 0.1873, 0.7079, 0.9369], ["O", "4e", 0.1542, 0.0549, 0.7575], ["O", "4e", 0.1897, 0.6915, 0.705], ["O", "4e", 0.2233, 0.2495, 0.6925], ["O", "4e", 0.3038, 0.0217, 0.1606], ["O", "4e", 0.3184, 0.0927, 0.5059], ["O", "4e", 0.3346, 0.6535, 0.4632]], "relaxed_in": "optB88-vdW", "starting_structure": "a measured one from the Crystallography Open Database", "before_relaxation": {"space_group": "P2_1/c", "cell": {"a": 5.383, "b": 13.003, "c": 8.454, "beta": 124.62}, "sites": [["Li", "4e", 0.0323, 0.07, 0.2329], ["Li", "4e", 0.2581, 0.1476, 0.0164], ["Mo", "4e", 0.4702, 0.0897, 0.7528], ["Te", "4e", 0.1861, 0.7078, 0.9346], ["O", "4e", 0.1642, 0.0534, 0.7641], ["O", "4e", 0.1935, 0.6919, 0.7115], ["O", "4e", 0.2164, 0.2489, 0.6916], ["O", "4e", 0.3038, 0.0197, 0.1633], ["O", "4e", 0.3102, 0.0909, 0.5079], ["O", "4e", 0.3346, 0.6559, 0.4671]]}}, "measured": ["Measured at 293 K: a = 5.383 Å, b = 13.003 Å, c = 8.454 Å and β = 124.62° (Nguyen and Halasyamani, Inorganic Chemistry, 2012; COD 4330275). The relaxed volume is 0.8% larger. In the measured cell, the relaxed fractional coordinates put every atom within 0.06 Å of its measured place."], "notes_on_the_results": {"notes": ["Relaxed Li₂MoO₃(TeO₃): space group P2_1/c, 40 atoms in the primitive cell, 12.27 Å³ per atom, 4.51 g/cm³", "Neighbours: Li1 has 5 O (4 at 1.93 to 2.05 and 1 at 2.70 Å) [1 more O at 2.98 Å]. Li2 has 5 O at 1.97 to 2.29 Å. Mo has 6 O (3 at 1.76 to 1.79 and 3 at 2.12 to 2.38 Å) [MoO₆ octahedron, uneven bonds, angles 75 to 105°]. Te has 3 O (1 at 1.90, 1 at 1.95 and 1 at 1.98 Å) [TeO₃ trigonal pyramid]. O1 has 1 Mo at 1.79 Å and 2 Li at 1.93 and 2.29 Å. O2 has 1 Te at 1.98 Å, 1 Mo at 2.12 Å and 1 Li at 2.14 Å. O3 has 1 Te at 1.90 Å, 2 Li at 2.09 and 2.70 Å and 1 Mo at 2.38 Å. O4 has 1 Mo at 1.77 Å and 2 Li at 1.97 Å. O5 has 1 Mo at 1.76 Å and 1 Li at 1.93 Å. O6 has 1 Te at 1.95 Å, 2 Li at 2.05 and 2.09 Å and 1 Mo at 2.16 Å. The shortest Li–Li distance is 2.90 Å and Li–Mo 3.13 Å.", "Formation energy: −2.010 eV per atom, from bcc Li (space group Im-3m), bcc Mo (space group Im-3m), trigonal Te (space group P3_121) and O₂ molecules.", "Magnetism: no moments survive from a start with parallel spins.", "Band gap (optB88-vdW): 2.93 eV, indirect, from Γ to the zone-boundary point k = (0, 0.5, 0.5). The least direct gap is 3.02 eV, at Γ. Here k is in the reciprocal axes of the conventional cell."]}, "run_times": {"this_calculation": ["The learned potential PET-MAD, first guess at the structure, which DFT may not use (40 atoms): 56 s on 4 vCPUs (AMD EPYC).", "VASP, optB88-vdW single point, 2 runs (40 atoms): 3.5 min (12 k-points, spin-polarised, light settings) and 7.1 min (48 k-points) on 32 vCPUs.", "The learned potential PET-OMat, finite-difference Hessian to precondition DFT's relaxation (40 atoms): 17 s on 4 vCPUs (AMD EPYC).", "VASP, optB88-vdW relaxation (40 atoms, 12 k-points, 4 steps): 8.8 min on 32 vCPUs (AMD EPYC).", "VASP, optB88-vdW single point with band energies (40 atoms, 20 k-points, bands at 125 k-points): 17 min on 32 vCPUs (AMD EPYC).", "Together these used 19 vCPU-hours."]}}